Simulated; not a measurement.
{"formula": "RbAg2ReCl8", "space_group": "P-1", "property": "relaxed structure and formation energy", "method": {"name": "r²SCAN+rVV10", "program": "dft"}, "notes": ["The values with spin–orbit coupling rest on a further run, with no atom moved and the spins started along c. All the others leave it out.", "The hull is built from a list of measured and predicted phases of these elements, in the same method. Most of those were relaxed by a learned potential and then loosely by DFT, which in a few left the potential's cell as it was.", "In our tests the cohesive energies of 22 transition metals missed by 0.4 eV per atom on average, and a compound carries its elements' errors in proportion.", "The states at the Fermi level are averaged over about 0.1 eV.", "A label such as Cl1 counts that element's sites, in the structure's order.", "The formation energy is relative to bcc Rb, fcc Ag, hcp Re and Cl₂ molecules.", "Our list of phases has no other structure of this formula, so none was compared.", "Without a U, r²SCAN+rVV10 can turn an insulating oxide or halide with moments into a metal.", "The magnetic orders were compared without spin–orbit coupling, which is strong on Re, and can change which is lowest.", "r²SCAN+rVV10 can give a metal moments that are too large, or that the real one lacks, and can choose the wrong order."], "caution": "Some of these results are doubtful; see the notes after them.", "values": {"formation_energy_eV_per_atom": -1.04, "energy_above_hull_meV_per_atom": 53, "cohesive_energy_eV_per_atom": 3.18, "band_gap_eV": 0.0, "states_at_fermi_level_per_eV_per_atom": 0.23, "unenhanced_sommerfeld_coefficient_mJ_per_K2_per_mol_of_atoms": 0.55, "density_g_per_cm3": 4.24, "volume_Å3_per_atom": 25.14, "magnetic_order": "ferromagnetic", "kind_of_order_is_decided_in_this_method": true, "net_moment_μB_per_formula_unit": 2.0, "formation_energy_with_spin_orbit_eV_per_atom": -1.035, "band_gap_with_spin_orbit_eV": 0.0, "states_at_fermi_level_with_spin_orbit_per_eV_per_atom": 0.25, "dimensions_of_bonding": 3, "is_polar": false, "nearest_neighbours_Å": {"Re–Cl": 2.33, "Ag–Cl": 2.5, "Rb–Cl": 3.25}, "neighbours": {"Rb": "12 Cl (10 at 3.25 to 3.60 and 2 at 4.12 Å)", "Ag": "6 Cl (4 at 2.50 to 2.71 and 2 at 3.05 to 3.26 Å) [1 more Cl at 3.39 Å]", "Re": "6 Cl (2 at 2.33, 2 at 2.34 and 2 at 2.36 Å) [ReCl₆ octahedron]", "Cl1": "1 Re at 2.34 Å, 2 Ag at 3.05 and 3.39 Å and 2 Rb at 3.44 and 3.60 Å", "Cl2": "1 Re at 2.33 Å, 1 Rb at 3.25 Å and 1 Ag at 3.26 Å", "Cl3": "1 Re at 2.36 Å, 2 Ag at 2.70 and 2.71 Å and 1 Rb at 4.12 Å", "Cl4": "2 Ag at 2.50 and 2.53 Å (92° apart) and 2 Rb at 3.53 and 3.56 Å"}, "shortest_distances_of_other_pairs_Å": {"Ag–Ag": 3.61, "Ag–Re": 3.78}, "lowest_mixture_of_other_formulas": [{"formula": "Rb2ReCl6", "space_group": "Fm-3m", "share_of_atoms": 0.375, "formation_energy_eV_per_atom": -1.675, "structure_is_by_analogy": true}, {"formula": "Ag3Cl4", "space_group": "P-1", "share_of_atoms": 0.292, "formation_energy_eV_per_atom": -0.66, "structure_is_by_analogy": true}, {"formula": "Ag2ReCl6", "space_group": "R-3", "share_of_atoms": 0.188, "formation_energy_eV_per_atom": -0.827, "structure_is_from": "the Materials Project"}, {"formula": "ReCl6", "space_group": "R-3", "share_of_atoms": 0.146, "formation_energy_eV_per_atom": -0.808, "structure_is_from": "the Materials Project"}], "energy_above_that_mixture_meV_per_atom": 53}, "structure": {"cell": {"a": 6.386, "b": 6.283, "c": 7.761, "alpha": 76.17, "beta": 87.24, "gamma": 86.97}, "sites": [["Rb", "1a", 0, 0, 0], ["Ag", "2i", 0.5093, 0.5054, 0.231], ["Re", "1g", 0, 0.5, 0.5], ["Cl", "2i", 0.0134, 0.5471, 0.7897], ["Cl", "2i", 0.1785, 0.8231, 0.3959], ["Cl", "2i", 0.3214, 0.294, 0.5394], ["Cl", "2i", 0.4875, 0.2141, 0.0635]], "relaxed_in": "r²SCAN+rVV10", "before_relaxation": {"source": "a calculated one from the Alexandria database", "space_group": "P-1", "cell": {"a": 6.252, "b": 7.088, "c": 8.93, "alpha": 71.43, "beta": 83.19, "gamma": 84.48}, "sites": [["Rb", "1a", 0, 0, 0], ["Ag", "2i", 0.4993, 0.481, 0.1919], ["Re", "1g", 0, 0.5, 0.5], ["Cl", "2i", 0.0772, 0.5051, 0.7519], ["Cl", "2i", 0.1603, 0.802, 0.3804], ["Cl", "2i", 0.3314, 0.3229, 0.473], ["Cl", "2i", 0.4899, 0.216, 0.0501]]}}, "notes_on_the_results": {"notes": ["DFT reaches this structure both by itself and after a learned potential has taken the relaxation's first steps. No distortion of lower symmetry was looked for, except any that an order of spins or orbitals brings, so the crystal may be unstable against one.", "The crystal's relaxation moved far from the starting structure.", "Through its 6 Cl, Ag shares edges with 2 Ag and 2 Re. Through its 6 Cl, Re shares edges with 4 Ag. That count leaves out Rb.", "Its Fermi level lies about 0.4 eV below a gap of about 0.9 eV, with 1 hole between them for every 12 atoms."], "on_the_method": {"known_error": "On compounds with a large volume per atom in our tests, it missed measured formation enthalpies by 0.06 eV per atom and volumes by 1.7% on average. Its competing phases and elements may have used any of our builds. Put on one zero, their energies agreed within 0.13 meV per atom in nine of ten, but about one magnetic run in fifty ended in another state."}}, "run_times": {"relaxation_and_ground_state": ["The learned potential PET-MAD, first guess at the structure, which DFT may not use (12 atoms): 20 s on 4 vCPUs (AMD EPYC).", "r²SCAN+rVV10 single point, 32 runs: from 9 s (12 atoms, 90 k-points, light settings) to 3.1 min (48 atoms, 96 k-points, spin-polarised) on 16 vCPUs (Intel Xeon), summing to 19 min.", "r²SCAN+rVV10 relaxation, 4 runs (12 atoms, spin-polarised): from 16 s (54 k-points, 2 steps) to 78 s (120 k-points, 9 steps) on 16 vCPUs (Intel Xeon), summing to 2.4 min.", "r²SCAN+rVV10 single point with band energies, 2 runs (12 atoms, 384 k-points, spin-polarised): 65 s (bands at 7 k-points) and 2.0 min (bands at 364 k-points) on 16 vCPUs (Intel Xeon).", "r²SCAN+rVV10 single point with density of states (12 atoms, 75 k-points, 600-point k-mesh for the density of states, spin-polarised): 65 s on 16 vCPUs (Intel Xeon).", "r²SCAN+rVV10+SOC single point with density of states (12 atoms, 75 k-points, 600-point k-mesh for the density of states): 2.7 min on 16 vCPUs (Intel Xeon).", "Together these used 7.7 vCPU-hours."]}}